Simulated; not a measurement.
{"property": "core-level binding energies and their shifts (XPS)", "surface": "α-cristobalite SiO₂(101) with 4.9 single silanols per nm²", "species": "What this step leaves on the surface.", "step": "First ligand exchange, on α-cristobalite SiO₂(101) with 4.9 single silanols per nm²: SbBr₃ binds at O–H and loses Br as HBr", "equation": "O–H* + SbBr₃ → O–SbBr₂* + HBr", "notation": "A star marks what is bound to the surface.", "molecules": ["SbBr₃, antimony tribromide", "HBr, hydrogen bromide"], "structure_from": "r²SCAN+rVV10 in our DFT code relaxed it, after a search with a learned potential. In that functional the step's energy is +0.12 eV, where a negative one is downhill. That doesn't show that the step occurs, and the product may have lower forms.", "series": ["Core levels after a step on α-cristobalite SiO₂(101) with 4.9 single silanols per nm²: MBr₃ binds at O–H and loses Br as HBr, changing the central atom M", "Core levels after a step on α-cristobalite SiO₂(101) with 4.9 single silanols per nm²: SbL₃ binds at O–H and loses L as HL, changing the ligand L"], "slab": "The slab was cut from the bulk crystal, with two sheets of tetrahedra. Its lowest layers are held at the bulk's places, and their cut bonds are capped with H. Its top was annealed with the learned potential PET-MAD-S 1.6, and r²SCAN+rVV10 then chose among several forms. Here its cell has 64 O, 32 Si, 15 H, Sb and 2 Br in all, on 1.63 nm², which makes 0.61 of the added species per nm².", "definition": "A binding energy is the energy that takes one electron out of that atom's core shell, with the other electrons relaxed and the nuclei held, as in the main line of an X-ray photoelectron spectrum (XPS). It counts from the clean face's vacuum level, with the substrate's own lines held where they are on the clean face, as spectra are aligned in practice. A measured spectrum counts from the sample's Fermi level, and so lies several eV lower, so it's the distances between the lines here, the substrate's included, that compare with one. A shift is this line less the other, so that a positive one is a higher binding energy. Its initial-state part is the change in the depth of the shell's Kohn–Sham level without a hole, and its final-state part is the rest, which is negative where the hole is better screened. Satellites, multiplets and vibrations are left out.", "method": "Plane-wave PAW DFT in VASP 6.6.1, in r²SCAN, HSE06 and PBEsol, all on that one structure, with a cutoff of 450 eV, real-space projectors, Gaussian smearing of 0.05 eV, the Γ point, and the Coulomb kernel cut off across the vacuum. The PAW files are O, Si_GW, H, Sb_d_GW and Br_GW. Each energy is the difference of two self-consistent total energies, with and without the hole (ΔSCF). The hole is spherical and has no spin, and the rest of the core is frozen. The runs have no spin. The electron leaves the slab. Our own classical correction turns the thin slab, with a hole in every cell, into a thick solid with one hole. It treats the hole as a charge in a layered dielectric (after Komsa and Pasquarello, Phys. Rev. Lett. 110, 095505, 2013), whose permittivity is the slab's own answer to a field in r²SCAN. With a hole the bands' fillings are held, with few or no empty bands, so VASP's warnings of too few bands and of their order are expected. The energy is minimised until a step gains under 3 meV, or for at most 16 steps (twice, if those still gain over 30), in PBEsol from the ground state's orbitals, and then in each other functional from the last one's. That aims at the state which grows out of the ground state, though where the hole pulls an empty level down, electrons can drift into it. Charges are Bader's, from critic2, and count the hole's own. They're only a rough guide to a shift, since a hole makes its atom's basin swell, and the border between two atoms of one element moves easily. So a species' gain of Bader electrons overstates what the hole draws from the slab, most of all where its atom is bonded to the surface. A bond here is a distance within about 0.4 Å of the sum of two covalent radii.", "scale": "The calculation gives only differences, so each functional is made to match one measured line of each element, which no shift depends on: Sb 3d5/2 at 528.2 eV from the Fermi level in antimony (as given by the X-Ray Data Booklet), with HSE06 made to match r²SCAN on SbH3 gas instead; Br 3d5/2 at 77.36 eV in HBr gas (as given by Beach, 1985); O 1s at 539.9 eV in H2O gas (as given by Ozaki et al., 2016); Si 2p3/2 at 107.1 eV in SiH4 gas (our estimate from the 107.3 eV that Ozaki et al., 2016 give for Si 2p, which we take for the doublet's centre). ", "known_errors": "Our lab check was on OH, water and small molecules on oxides, half of them on TiO₂. r²SCAN missed 14 measured shifts between two lines of one element in one sample by 0.30 eV on average, or 11% of their mean size (HSE06 by 0.31 eV and PBEsol by 0.29 eV), and by 1.1 at most, and had the right sign in 14 of the 14 of 0.2 eV or more. It missed 4 distances between lines of unlike elements by 0.34 eV on average, or 0.16% (HSE06 by 0.26 eV and PBEsol by 0.53 eV), and by 0.5 at most. That met our own marks. It had no case like this one, with such a species on this sort of substrate, so these values' errors may be larger. The scale of Sb is set in a metallic crystal, and carries over to other materials less well. On such scales r²SCAN's binding energies of gases were off from measurements by -0.1 to +0.1 eV for Sn, -1.2 to -0.3 eV for Ti, -1.1 to -0.3 eV for Cr, +0.3 to +0.4 eV for Fe and +0.2 to +0.9 eV for Co (at most 0.3%), and no other element was tested. A distance between such a line and another element's has that error too, and shifts between like compounds should be surer. On the molecules by which we chose the PAW files, r²SCAN's shifts differed on average from those of all-electron PySCF, whose whole core relaxes, by 0.01 eV for Sb (0%; 3 molecules; 0.03 eV in the final-state part alone), 0.08 eV for Br (3%; 4 molecules; 0.01 eV in the final-state part alone), 0.03 eV for O (2%; 8 molecules; 0.05 eV in the final-state part alone) and 0.18 eV for Si (7%; 6 molecules; 0.11 eV in the final-state part alone). In tests on a few insulators and semiconductors, a line moved by 0.03 eV on average and 0.16 at most with the holes twice as far apart, at the same coverage (21 holes, in PBEsol); by 0.03 eV on average and 0.10 at most with a thicker slab (9 holes, in PBEsol); by 0.01 eV on average and 0.08 at most with a finer k-mesh (15 holes, in PBEsol); by 0.03 eV on average and 0.13 at most with a cutoff of 600 eV and exact projectors (9 holes, in r²SCAN). Between our thin slabs of one compound, the distance of the substrate's own lines from each other varies by up to about 0.4 eV (0.7 in SrTiO₃). No shift of a surface species from a free molecule was checked against measurements, and such a one also has the error of the face's vacuum level. The lines are for this coverage, and include the field of the species in the other cells. In three PBEsol tests outside metals, a quarter of the coverage moved a line by 0.14 to 0.37 eV, or 14 to 27% of the species' change to the vacuum level. A line also depends on its structure: bonds 0.02 Å shorter moved one molecule's Hf 4f by 0.22 eV.", "substrate": {"about": "Its own lines are of a hole on one atom near the clean slab's middle, which is only 4 Å under its outermost atoms, moved by their initial-state shifts to the mean of that element's atoms there.", "binding_energy_eV": {"Si 2p3/2": {"r²SCAN": 108.64, "HSE06": 108.69, "PBEsol": 108.4}, "O 1s": {"r²SCAN": 537.97, "HSE06": 537.95, "PBEsol": 537.94}}, "electronic_permittivity_in_the_slab's_middle_in_r²SCAN": 2.2, "change_of_the_vacuum_level_from_the_clean_face's_in_r²SCAN_eV": 0.09}, "lines": [{"line": "Sb 3d5/2", "atom": "Sb1", "which_is": "Sb in Br2Sb, bonded to 2 Br, and to O of the surface", "atoms_like_it_with_itself": 1, "bond_lengths_ang": {"Br": [2.52, 2.58], "surface O": [1.93]}, "height_over_the_clean_face's_outermost_heavy_atom_ang": 1.2, "doubt": "Its energy was slow to settle, probably as electrons drifted into a level that the hole pulls down. So every functional's value may include some or all of that transfer, and a measured line may be split, or lie higher. ", "binding_energy_eV": {"r²SCAN": 536.48, "HSE06": 536.64, "PBEsol": 536.37}, "shifts": [{"from": "free SbBr3's Sb bonded to 3 Br", "eV": {"r²SCAN": -0.76, "HSE06": -0.7, "PBEsol": -0.78}, "initial-state_part_in_r²SCAN_eV": -0.26, "final-state_part_in_r²SCAN_eV": -0.5}], "in_r²SCAN": {"bader_charge_without_and_with_the_hole_e": [1.69, 1.87], "species'_gain_of_bader_electrons_with_the_hole": 0.25, "correction_for_the_hole's_images_already_included_eV": 2.2}}, {"line": "Br 3d5/2", "atom": "Br2", "which_is": "Br in Br2Sb, bonded to Sb", "atoms_like_it_with_itself": 2, "bond_lengths_ang": {"Sb": [2.52]}, "height_over_the_clean_face's_outermost_heavy_atom_ang": 2.2, "doubt": "Its energy was slow to settle, probably as electrons drifted into a level that the hole pulls down. So every functional's value may include some or all of that transfer, and a measured line may be split, or lie higher. ", "binding_energy_eV": {"r²SCAN": 74.89, "HSE06": 74.91, "PBEsol": 74.91}, "shifts": [{"from": "free SbBr3's Br bonded to Sb", "eV": {"r²SCAN": -0.95, "HSE06": -0.94, "PBEsol": -0.96}, "initial-state_part_in_r²SCAN_eV": -0.4, "final-state_part_in_r²SCAN_eV": -0.55}], "in_r²SCAN": {"bader_charge_without_and_with_the_hole_e": [-0.48, 0.15], "species'_gain_of_bader_electrons_with_the_hole": 0.15, "range_of_the_like_atoms'_initial-state_shifts_from_this_one_eV": [0.0, 0.11], "correction_for_the_hole's_images_already_included_eV": 2.24}}, {"line": "O 1s", "atom": "O3", "which_is": "surface O bonded to Si, and to Sb of the species", "atoms_like_it_with_itself": 1, "bond_lengths_ang": {"Si": [1.6], "species Sb": [1.93]}, "height_over_the_clean_face's_outermost_heavy_atom_ang": -0.4, "doubt": "Its energy was slow to settle, probably as electrons drifted into a level that the hole pulls down. So every functional's value may include some or all of that transfer, and a measured line may be split, or lie higher. ", "binding_energy_eV": {"r²SCAN": 537.03, "HSE06": 536.99, "PBEsol": 537.06}, "shifts": [{"from": "the substrate's own line", "eV": {"r²SCAN": -0.94, "HSE06": -0.96, "PBEsol": -0.88}, "initial-state_part_in_r²SCAN_eV": -0.21, "final-state_part_in_r²SCAN_eV": -0.73}], "in_r²SCAN": {"bader_charge_without_and_with_the_hole_e": [-1.47, -0.86], "correction_for_the_hole's_images_already_included_eV": 2.09}}], "agreement_of_the_functionals": {"shifts_whose_sign_they_agree_on": 3, "shifts_whose_sign_they_disagree_on": 0, "their_mean_span": "0.06 eV, or 7% of the shifts' mean size"}, "clean_face's_top_atoms'_binding_energies_in_r²SCAN_eV": ["O bonded to H and Si, 0.3 Å deep: 538.52", "O bonded to 2 Si, 1.3 Å deep: 538.13", "O bonded to 2 Si, 1.9 Å deep: 538.04", "O bonded to 2 Si, 2.9 Å deep: 537.98"], "structure": {"about": "In Å, with z along the outward normal. The atoms with lines are numbered, and the rest of the species and the slab's nearest atoms follow.", "cell_ang": [[12.857, 0.0, 0.0], [-2.052, 12.692, 0.0], [0.0, 0.0, 21.0]], "atoms": ["Sb1 0.00 0.00 0.00", "Br2 0.36 -2.27 1.04", "O3 -0.78 -0.70 -1.62", "Br -2.34 0.46 0.98", "Si -0.85 -1.45 -3.04", "O -0.29 -0.41 -4.16", "O -2.36 -1.92 -3.39", "O 0.03 -2.80 -3.07", "H -1.76 2.49 -0.83", "H -4.17 1.65 -0.76", "O 2.70 -0.58 -1.17", "O -0.86 2.67 -1.12", "O 1.66 0.98 -2.96", "Si 0.50 1.00 -4.09", "H 2.85 -1.53 -1.09", "O -3.70 0.27 -3.11"]}, "run_times": ["the ground state of a slab in VASP, in PBEsol and then r²SCAN and then HSE06, with its answer to a field (114 atoms): 3,284 s on 16 vCPUs (AMD EPYC).", "a core hole of a slab in VASP, in PBEsol and then r²SCAN and then HSE06, 3 runs (114 atoms): 1,112 to 1,364 s each on 16 vCPUs (Intel Xeon)."]}